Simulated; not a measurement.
{"formula": "Cu3Ag", "space_group": "Pmmm", "property": "optical response and colour of a metal", "method": {"name": "r²SCAN", "program": "dft", "known_error": "In our tests on 21 metals, its reflectance near 633 nm missed the measured one by 4 percentage points in the median, but by 19 to 28 in copper, TiN and AuAl₂, and in an earlier test by 38 in VN."}, "notes": ["The spectrum is that of independent particles, without local fields or spin–orbit coupling. The free electrons' damping isn't calculated, but taken as 0.1 eV. The transitions between bands are smeared by 0.1 eV, and their lifetimes, which would smooth peaks and dips, are left out.", "A reflectance is a flat surface's at normal incidence, and the colour is that of its mirror reflection in daylight. They and ε are means over polarisations. The film is free-standing and has that mean ε, and the sunlight is AM1.5G. The sphere is far smaller than the wavelength, and a value for a range is a mean over photon energy.", "r²SCAN puts the filled d bands of Cu and Ag too high, so any transitions from them begin too low, in a true metal by some tenths of an eV.", "The lowest plasmon is taken as the first energy at which ε₁ rises through zero with an ε₂ under 2, or under 5 if that zero is sharp."], "caution": "The crystal's structure or ground state is in some doubt; see the notes after the results.", "structure": {"cell": {"a": 2.708, "b": 3.484, "c": 5.496}, "sites": [["Cu", "1a", 0, 0, 0], ["Cu", "2t", 0.5, 0.5, 0.2251], ["Ag", "1c", 0, 0, 0.5]], "relaxed_in": "r²SCAN", "starting_structure": "a calculated one from the Open Quantum Materials Database"}, "values": {"unscreened_plasma_energy_of_free_electrons_eV": 8.67, "least_unscreened_plasma_energy_over_polarisations_eV": 8.55, "polarisation_of_plasmon_and_onset": "none, as they are those of the mean ε", "lowest_plasmon_eV": null, "interband_onset_eV": null, "reflectance_percent": {"450 nm": 58, "550 nm": 68, "633 nm": 76, "650 nm": 79}, "permittivity_at_633_nm": {"ε1": -11, "ε2": 6.4}, "interband_ε2": {"0.5 eV": 29, "0.75 eV": 8.3, "1 eV": 3.2, "1.25 eV": 1.6, "1.5 eV": 0.97, "2 eV": 5.8, "3 eV": 5.9, "5 eV": 5.4}, "plasmonic_quality_−ε1/ε2_at_633_nm": 1.7, "colour_CIELAB": {"L*": 86, "a*": 2, "b*": 9, "C*": 9}, "sunlight_absorbed_by_an_opaque_piece_percent": 18, "daylight_through_a_10_nm_film_percent": 44, "width_of_hyperbolic_range_eV": 0.0, "absorption_of_a_small_sphere_in_water_um2_per_um3": {"400 to 700 nm": 30, "700 to 1350 nm": 0.92}, "mean_interband_ε2_from_800_to_2500_nm": 6.3}, "ground_state": {"method": "r²SCAN", "program": "dft", "energy_above_hull_meV_per_atom": 90, "magnetic_order": "none"}, "notes_on_the_results": {"notes": ["The free electrons' plasma energy is 8.67 eV (8.6 along a, 8.9 along b and 8.6 along c). The mean ε₁ first rises through zero at 8.38 eV, but with an ε₂ of 2.4 that is too damped to count as a plasmon. With such a loss a zero counts only if its width is under a fifth of its energy, and this one's width is more than that energy. The mean ε has no plasmon up to 22 eV.", "Up to 8 eV, the mean ε₂ of the transitions between bands has local peaks of 6.5 at 2.4 eV and 6.5 at 4.5 eV. It is already over 1 at 0.3 eV, the lowest energy that is looked at, so no onset is given.", "At 633 nm, depending on the polarisation, it reflects 78% along a, 74% along b and 77% along c, a contrast of 4 points.", "The absorption of a small sphere of it in water has no strong, clear peak between 0.5 and 5 eV, but rises to 93 μm² per μm³ by 5 eV. The sphere's plasmon needs ε₁ near −3.5 and a small ε₂.", "From 7.84 eV to 8 eV, the highest that is looked at, ε₁ is negative for one polarisation and positive for another. But to count as hyperbolic it has to be larger in size than ε₂ in both, and no such range is 0.05 eV wide. Within that stretch it comes nearest at 7.99 eV, where ε is −0.01 + 2.5i along a, −0.10 + 2.7i along b and 0.03 + 2.4i along c.", "The remaining notes are on the crystal's structure and ground state.", "Another structure of this formula, one from OQMD in space group P4/nmm, lies 32 meV per atom below the crystal."]}, "run_times": {"this_property": ["r²SCAN single point with independent-particle optics (4 atoms, 1,188 k-points, 594-point k-mesh for the optics, 58 bands, k·p interpolation between the k-points): 52 s on 4 vCPUs (AMD EPYC)."]}}